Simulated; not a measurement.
{"formula": "MnIr", "space_group": "P4/mmm", "property": "plasma frequency and Fermi velocity", "method": {"name": "r²SCAN", "program": "The DFT code and BoltzTraP2 26.3.1", "known_error": "In our tests on 28 metals, its plasma frequencies missed the measured ones by 13% in the median and were mostly too high, most of all in the magnets Fe and FeSn, at 1.7 and 2.6 times the measured."}, "notes": ["BoltzTraP2 interpolated the bands from 336 irreducible k-points. The sums over the Fermi surface are at 300 K, without spin–orbit coupling. The plasma frequency is Drude's, unscreened. All electrons are taken to have one mean free path λ, which isn't calculated. Correlations that make electrons heavier are left out.", "These are the figures of the magnetic order that is given, and can change much with that order.", "The remaining notes are on the crystal's structure and ground state.", "r²SCAN can give a metal moments that are too large, or that the real one lacks, and can choose the wrong order.", "r²SCAN's large moments on Mn made several metals' volumes over 5% too large in our tests."], "values": {"plasma_frequency_eV": 5.13, "rms_fermi_velocity_1e5_m_per_s": 5.43, "resistivity_times_mean_free_path_1e-16_ohm_m2": 10.6, "lowest_plasma_frequency_eV": 4.18, "highest_plasma_frequency_eV": 5.55, "resistivity_times_mean_free_path_along_best_axis_1e-16_ohm_m2": 9.16, "resistivity_times_mean_free_path_along_worst_axis_1e-16_ohm_m2": 15.5}, "structure": {"cell": {"a": 2.739, "c": 3.613}, "sites": [["Mn", "1a", 0, 0, 0], ["Ir", "1d", 0.5, 0.5, 0.5]], "relaxed_in": "r²SCAN", "starting_structure": "a measured one from the Crystallography Open Database"}, "ground_state": {"method": "r²SCAN", "program": "dft", "energy_above_hull_meV_per_atom": 0, "magnetic_order": "antiferromagnetic"}, "notes_on_the_results": {"notes": ["The plasma frequency is 5.55 eV in the ab plane and 4.18 along c, with a root mean square of 5.13.", "The resistivity times λ is 9.16 × 10⁻¹⁶ Ω m² in the ab plane and 15.5 along c, with a harmonic mean of 10.6."]}, "run_times": {"this_property": ["r²SCAN single point with band energies (4 atoms, 3,744 k-points, bands at 135 k-points, spin-polarised): 17 s on 4 vCPUs (AMD EPYC).", "r²SCAN single point with band energies, 2 runs (4 atoms, 3,744 k-points, spin-polarised): 8 s (bands at 320 k-points) and 13 s (bands at 336 k-points) on 16 vCPUs (AMD EPYC).", "BoltzTraP2, band interpolation and Boltzmann transport, 2 runs (4 atoms, 12 bands): 12 s (336 irreducible k-points) and 13 s (135 irreducible k-points) on 4 vCPUs (Intel Xeon).", "Together these used 8.4 vCPU-minutes."]}}